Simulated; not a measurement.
{"formula": "Fr2Ga3", "space_group": "I4/mmm", "property": "relaxed structure and formation energy", "method": {"name": "r²SCAN", "program": "dft", "known_error": "On alloys and other crystals with few anions or none in our tests, it missed measured formation enthalpies by 0.05 eV per atom and volumes by 1.5% on average."}, "notes": ["A learned potential took the relaxation's first steps, and DFT finished it. No distortion of lower symmetry was looked for, except any that an order of spins or orbitals brings, so the crystal may be unstable against one.", "The values with spin–orbit coupling rest on a further run, with no atom moved. All the others leave it out.", "The hull is built from a list of measured and predicted phases of these elements, in the same method. Most of those were relaxed by a learned potential and then loosely by DFT, which in a few left the potential's cell as it was.", "A label such as Fr1 counts that element's sites, in the structure's order.", "Our list of phases has no other structure of this formula, so none was compared.", "Nearly all the compounds of Fr from which the hull is built are copies of like elements' compounds, so a missing competing phase is likelier than usual.", "Francium has no stable isotope, so this crystal is radioactive."], "caution": "Some of these results are doubtful; see the notes after them.", "structure": {"cell": {"a": 6.247, "c": 17.586}, "sites": [["Fr", "4d", 0, 0.5, 0.25], ["Fr", "4e", 0, 0, 0.3919], ["Ga", "4e", 0, 0, 0.1163], ["Ga", "8i", 0.2914, 0, 0]], "relaxed_in": "r²SCAN", "before_relaxation": {"source": "a guess, made by putting other elements into another crystal's structure, with its cell estimated from like compounds, by learned potentials and a fit to DFT's volumes", "space_group": "I4/mmm", "cell": {"a": 6.413, "c": 16.638}, "sites": [["Fr", "4d", 0, 0.5, 0.25], ["Fr", "4e", 0, 0, 0.388], ["Ga", "4e", 0, 0, 0.1231], ["Ga", "8i", 0.2924, 0, 0]]}}, "values": {"formation_energy_eV_per_atom": -0.157, "energy_above_hull_meV_per_atom": 10, "band_gap_eV": 0.1, "gap_is_direct": false, "least_direct_gap_eV": 0.18, "density_g_per_cm3": 6.34, "volume_Å3_per_atom": 34.32, "magnetic_order": "none", "formation_energy_with_spin_orbit_eV_per_atom": -0.162, "band_gap_with_spin_orbit_eV": 0.1, "least_direct_gap_with_spin_orbit_eV": 0.18, "dimensions_of_bonding": 3, "is_polar": false, "nearest_neighbours_Å": {"Ga–Ga": 2.57, "Fr–Fr": 3.8, "Fr–Ga": 3.88}, "neighbours": {"Fr1": "4 Ga at 3.91 Å and 8 Fr (4 at 4.00 and 4 at 4.42 Å)", "Fr2": "5 Fr (1 at 3.80 and 4 at 4.00 Å) and 8 Ga at 3.88 Å", "Ga1": "4 Ga at 2.74 Å and 4 Fr at 3.91 Å", "Ga2": "5 Ga (2 at 2.57, 1 at 2.61 and 2 at 2.74 Å) and 4 Fr at 3.88 Å [1 more Ga at 3.64 Å]"}, "lowest_mixture_of_other_formulas": [{"formula": "Fr8Ga11", "space_group": "R-3c", "share_of_atoms": 0.877, "formation_energy_eV_per_atom": -0.167, "structure_is_by_analogy": true}, {"formula": "FrGa3", "space_group": "I-4m2", "share_of_atoms": 0.123, "formation_energy_eV_per_atom": -0.165, "structure_is_by_analogy": true}], "energy_above_that_mixture_meV_per_atom": 10}, "notes_on_the_results": {"notes": ["With a gap as narrow as this crystal's, r²SCAN can put the wrong valley lowest, as it does in Ge.", "The formation energy is relative to bcc Fr (a calculated form, as the solid has never been made) and α-Ga.", "The relaxed crystal is itself among the listed phases, one built by analogy with a form of Cs₂In₃.", "No moments survive from a start with parallel spins.", "The band gap is indirect, from the zone-boundary point k = (0.5, 0.5, 0.5) to Γ. The least direct gap lies at the zone-boundary point k = (0.5, 0.5, 0.5). Here k is in the reciprocal axes of the conventional cell.", "Spin–orbit coupling changes the gap by at most a third, and on average narrows the direct gaps by under a third of the least one, so the bands are taken not to be inverted by it.", "In r²SCAN, a gap as narrow as this crystal's is often half the real one, or less."]}, "run_times": {"relaxation_and_ground_state": ["The learned potential PET-MAD, first guess at the structure, which DFT may not use (10 atoms): 13 s on 4 vCPUs (Intel Xeon).", "r²SCAN single point, 5 runs (10 atoms): from 13 s (32 k-points, light settings) to 54 s (32 k-points, spin-polarised) on 4 vCPUs (Intel Xeon), summing to 2.6 min.", "r²SCAN relaxation (10 atoms, 75 k-points, 7 steps): 2.2 min on 4 vCPUs (Intel Xeon).", "r²SCAN single point with band energies, 3 runs (10 atoms, 75 k-points): from 42 s (bands at 23 k-points) to 68 s (bands at 59 k-points) on 4 vCPUs (Intel Xeon), summing to 2.6 min.", "r²SCAN+SOC single point with band energies, 2 runs (10 atoms, 32 k-points): 61 s (bands at 10 k-points) and 6.0 min (with a search for the band edges over many further k-points) on 16 vCPUs (Intel Xeon).", "Together these used 2.4 vCPU-hours."]}}